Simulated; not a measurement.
{"formula": "Ba4Ag3Ge20", "space_group": "Pm-3n", "property": "formation and cohesive energy", "units": {"formation energy": "eV per atom", "cohesive energy": "eV per atom"}, "notes": ["These energies are for 0 K, without zero-point motion, and without spin–orbit coupling unless their method names it.", "The starting structure is a calculated one from the Materials Project, with 54 atoms in the primitive cell.", "A method without structure_from relaxed the crystal itself. Its time sums all of its runs on this crystal, with any search of magnetic orders. A method with structure_from starts from that ground state, whose runs its time leaves out, and so does one with relaxed_again_from, which then relaxes the crystal by its own method. Runs on elements and free atoms, which many crystals share, are mostly left out too. Machines differ, so like runs' times can differ severalfold. K-points are counted before symmetry."], "calculated": {"the local density approximation": [{"method": "LDA", "program": "our DFT code", "notes": ["Its PAW files were made for PBE, and in tests two programs' LDA formation energies typically differed by 0.01 eV per atom, and by 0.02 in oxides."], "values": {"formation energy": -0.313}, "vCPU_hours": 0.78, "longest_run": "Our DFT code, LDA single point with band energies (54 atoms, 54 k-points, bands at 19 k-points): 41 s on 16 vCPUs (Intel Xeon)"}], "GGAs": [{"method": "AM05", "program": "VASP 6.6.1", "values": {"formation energy": -0.282}}, {"method": "BLYP", "program": "our DFT code", "values": {"formation energy": -0.244}, "vCPU_hours": 0.73, "longest_run": "Our DFT code, BLYP single point with band energies (54 atoms, 32 k-points, bands at 19 k-points): 46 s on 16 vCPUs (AMD EPYC)"}, {"method": "PBE", "program": "our DFT code", "values": {"formation energy": -0.272}, "vCPU_hours": 0.98, "longest_run": "Our DFT code, PBE single point with band energies (54 atoms, 32 k-points, bands at 19 k-points): 62 s on 16 vCPUs (Intel Xeon)"}, {"method": "PBEsol", "program": "our DFT code", "values": {"formation energy": -0.303}, "vCPU_hours": 0.79, "longest_run": "Our DFT code, PBEsol single point with band energies (54 atoms, 54 k-points, bands at 19 k-points): 47 s on 16 vCPUs (Intel Xeon)"}, {"method": "revPBE", "program": "our DFT code", "values": {"formation energy": -0.256}, "vCPU_hours": 0.96, "longest_run": "Our DFT code, revPBE single point with band energies (54 atoms, 32 k-points, bands at 19 k-points): 51 s on 16 vCPUs (AMD EPYC)"}, {"method": "RPBE", "program": "our DFT code", "values": {"formation energy": -0.25}, "vCPU_hours": 0.79, "longest_run": "Our DFT code, RPBE single point with band energies (54 atoms, 32 k-points, bands at 19 k-points): 42 s on 16 vCPUs (AMD EPYC)"}], "GGAs with dispersion forces": [{"method": "BEEF-vdW", "program": "VASP 6.6.1", "values": {"formation energy": -0.25}}, {"method": "optB86b-vdW", "program": "VASP 6.6.1", "values": {"formation energy": -0.3}}, {"method": "optB88-vdW", "program": "VASP 6.6.1", "values": {"formation energy": -0.294}}, {"method": "PBE+D3", "program": "our DFT code", "values": {"formation energy": -0.289}, "vCPU_hours": 0.84, "longest_run": "Our DFT code, PBE+D3 single point with band energies (54 atoms, 54 k-points, bands at 19 k-points): 46 s on 16 vCPUs (Intel Xeon)"}, {"method": "rev-vdW-DF2", "program": "VASP 6.6.1", "values": {"formation energy": -0.294}}, {"method": "revPBE+D3", "program": "our DFT code", "values": {"formation energy": -0.278}, "vCPU_hours": 0.95, "longest_run": "Our DFT code, revPBE+D3 single point with band energies (54 atoms, 54 k-points, bands at 19 k-points): 48 s on 16 vCPUs (Intel Xeon)"}, {"method": "rVV10", "program": "VASP 6.6.1", "values": {"formation energy": -0.272}}, {"method": "vdW-DF-cx", "program": "VASP 6.6.1", "values": {"formation energy": -0.31}}, {"method": "vdW-DF2", "program": "VASP 6.6.1", "values": {"formation energy": -0.251}}, {"method": "vdW-DF3-opt2", "program": "VASP 6.6.1", "values": {"formation energy": -0.296}}], "meta-GGAs": [{"method": "LAK", "program": "VASP 6.6.1", "values": {"formation energy": -0.199}}, {"method": "MS2", "program": "VASP 6.6.1", "values": {"formation energy": -0.28}}, {"method": "revTPSS", "program": "VASP 6.6.1", "notes": ["In our tests this functional took one or more elements, which it isn't run on, to energies that seem too low by over 0.1 eV per atom. A compound could do the same."], "values": {"formation energy": -0.309}}, {"method": "r²SCAN", "program": "our DFT code", "values": {"formation energy": -0.297, "cohesive energy": 3.79}, "vCPU_hours": 0.81, "longest_run": "Our DFT code, r²SCAN single point with band energies (54 atoms, 54 k-points, bands at 19 k-points): 61 s on 16 vCPUs (Intel Xeon)"}, {"method": "r²SCAN", "program": "VASP 6.6.1", "values": {"formation energy": -0.302, "cohesive energy": 3.79}}, {"method": "r²SCAN+D3", "program": "our DFT code", "values": {"formation energy": -0.305}, "vCPU_hours": 0.91, "longest_run": "Our DFT code, r²SCAN+D3 single point with band energies (54 atoms, 54 k-points, bands at 19 k-points): 58 s on 16 vCPUs (AMD EPYC)"}, {"method": "r²SCAN+D4", "program": "our DFT code", "values": {"formation energy": -0.296}, "vCPU_hours": 0.95, "longest_run": "Our DFT code, r²SCAN+D4 single point (54 atoms, 3×3×3 k-mesh, spin-polarised): 49 s on 16 vCPUs (Intel Xeon)"}, {"method": "r²SCAN+rVV10", "program": "our DFT code", "values": {"formation energy": -0.311, "cohesive energy": 4.0}, "vCPU_hours": 0.8, "longest_run": "Our DFT code, r²SCAN+rVV10 single point with band energies (54 atoms, 54 k-points, bands at 19 k-points): 55 s on 16 vCPUs (Intel Xeon)"}, {"method": "SCAN", "program": "VASP 6.6.1", "values": {"formation energy": -0.32}}], "hybrid functionals": [{"method": "B3LYP", "program": "our DFT code", "values": {"formation energy": -0.243}, "vCPU_hours": 13, "longest_run": "Our DFT code, B3LYP relaxation (54 atoms, 4 k-points, 4 steps): 23 min on 32 vCPUs (Intel Xeon)"}, {"method": "HSE06", "program": "our DFT code", "values": {"formation energy": -0.269}, "vCPU_hours": 5.8, "longest_run": "Our DFT code, HSE06 relaxation (54 atoms, 4 k-points, 3 steps): 9.8 min on 32 vCPUs (Intel Xeon)"}, {"method": "HSE06+D3", "program": "our DFT code", "values": {"formation energy": -0.307}, "vCPU_hours": 5.0, "longest_run": "Our DFT code, HSE06+D3 relaxation (54 atoms, 4 k-points, 3 steps): 8.4 min on 32 vCPUs (Intel Xeon)"}, {"method": "HSEsol", "program": "our DFT code", "values": {"formation energy": -0.29}, "vCPU_hours": 4.1, "longest_run": "Our DFT code, HSEsol relaxation (54 atoms, 4 k-points, 3 steps): 6.9 min on 32 vCPUs (AMD EPYC)"}, {"method": "PBE0", "program": "our DFT code", "values": {"formation energy": -0.269}, "vCPU_hours": 6.5, "longest_run": "Our DFT code, PBE0 relaxation (54 atoms, 4 k-points, 4 steps): 11 min on 32 vCPUs (AMD EPYC)"}, {"method": "r²SCAN0", "program": "our DFT code", "values": {"formation energy": -0.286}, "vCPU_hours": 14, "longest_run": "Our DFT code, r²SCAN0 relaxation (54 atoms, 4 k-points, 4 steps): 24 min on 32 vCPUs (Intel Xeon)"}, {"method": "r²SCANh", "program": "our DFT code", "values": {"formation energy": -0.294}, "vCPU_hours": 7.0, "longest_run": "Our DFT code, r²SCANh relaxation (54 atoms, 4 k-points, 3 steps): 12 min on 32 vCPUs (Intel Xeon)"}]}, "without_a_value": [{"methods": ["OFR2 in VASP"], "why": "Our set-up doesn't run it."}]}